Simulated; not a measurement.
{"formula": "LiAg2VO4", "space_group": "I-4", "property": "phonon spectrum", "method": {"name": "harmonic phonons by finite displacements in r²SCAN", "program": "The DFT code for the forces and phonopy 4.13 for the interpolation, with our own scripts for the force constants and sums", "known_error": "In our tests of r²SCAN on insulators without moments, the highest optical frequency at Γ, without any longitudinal shift, was typically 1.3% from the measured one (91 crystals) and the entropy at 298 K 1.2% (62), with nine in ten within about 6 and 4%, but one soft polar mode was 30% too low."}, "notes": ["The force constants are from frozen waves at 4 distinct wavevectors, on a superlattice that is at least 9 Å across.", "The LO–TO splitting is from Born charges and ε∞ found by perturbation theory with r²SCAN.", "The optical frequencies at Γ are without the shift of the longitudinal modes.", "The sums over the modes are given whether or not the crystal survives to each temperature, and leave out anharmonicity and thermal expansion.", "An instability between the calculated wavevectors could be missed, as could a weak one to a uniform strain.", "The Debye temperature is that of a Debye spectrum with the same mean frequency, and can lie far from the usual one, which rests on the sound waves.", "The dispersion's lines are in the reciprocal axes of the conventional cell, and run from Γ up to the wave that doubles the primitive cell. A point with * is interpolated, which is least sure for the lowest branches, and can make a real mode imaginary. At ζ = 0 the longitudinal modes have their shift for that direction. On a superlattice under 10 Å across, a low mode with * can be off by half or more, as one was in our test of HfVGe. Here the interpolation may well make the lowest modes too soft.", "Wavevectors q are in the reciprocal axes of the conventional cell.", "The remaining notes are on the crystal's structure and ground state.", "r²SCAN puts Cu's and Ag's filled d levels too high, so such a compound's gap is typically 0.8 to 1.5 eV too narrow, and can close."], "caution": "Some of these results are doubtful; see the notes after them.", "structure": {"cell": {"a": 4.959, "c": 8.542}, "sites": [["Li", "2a", 0, 0, 0], ["Ag", "2b", 0, 0, 0.5], ["Ag", "2c", 0, 0.5, 0.25], ["V", "2d", 0, 0.5, 0.75], ["O", "8g", 0.1636, 0.268, 0.866]], "relaxed_in": "r²SCAN", "starting_structure": "a calculated one from the Alexandria database"}, "values": {"has_imaginary_modes": false, "highest_frequency_cm-1": 857, "optical_frequencies_at_gamma_cm-1": [39, 47, 47, 80, 145, 145, 235, 235, 314, 341, 347, 347, 353, 358, 453, 453, 465, 746, 760, 760, 810], "highest_longitudinal_frequency_at_gamma_cm-1": 857, "frequencies_at_zone_boundary_cm-1": {"q = (1/2, 0, 1/2)": [21, 37, 55, 62, 82, 84, 126, 134, 191, 193, 225, 268, 321, 341, 352, 363, 376, 457, 464, 476, 764, 770, 809, 838], "q = (1/2, 1/2, 0)": [32, 44, 49, 49, 50, 61, 143, 157, 187, 211, 230, 246, 318, 323, 348, 375, 403, 453, 466, 468, 781, 791, 798, 813], "q = (0, 0, 1)": [37, 41, 41, 55, 57, 57, 164, 164, 164, 224, 224, 259, 326, 326, 330, 332, 410, 461, 461, 485, 767, 767, 812, 835]}, "dispersion_cm-1": {"(ζ, 0, 0)": {"ζ = 0": [0, 0, 0, 39, 47, 47, 80, 145, 162, 235, 238, 314, 341, 347, 353, 355, 358, 453, 465, 473, 746, 760, 810, 857], "ζ = 1/4*": [12, 23, 41, 55, 62, 71, 102, 141, 161, 213, 237, 287, 342, 350, 352, 355, 368, 455, 462, 474, 748, 768, 811, 851], "ζ = 1/2*": [24, 44, 52, 61, 83, 85, 128, 141, 175, 191, 234, 255, 338, 343, 351, 356, 377, 456, 459, 478, 755, 787, 811, 831], "ζ = 3/4*": [32, 49, 54, 56, 66, 70, 137, 163, 181, 203, 228, 252, 331, 334, 337, 346, 394, 460, 462, 480, 764, 791, 810, 819], "ζ = 1": [37, 41, 41, 55, 57, 57, 164, 164, 164, 224, 224, 259, 326, 326, 330, 332, 410, 461, 461, 485, 767, 767, 812, 835]}, "(ζ, ζ, 0)": {"ζ = 0": [0, 0, 0, 39, 47, 47, 80, 145, 162, 235, 238, 314, 341, 347, 353, 355, 358, 453, 465, 473, 746, 760, 810, 857], "ζ = 1/8*": [16, 18, 35, 47, 52, 65, 93, 147, 157, 228, 230, 299, 339, 348, 352, 356, 369, 454, 465, 472, 748, 763, 811, 853], "ζ = 1/4*": [23, 30, 42, 51, 71, 87, 121, 151, 153, 219, 219, 272, 330, 343, 351, 363, 387, 454, 465, 470, 756, 771, 812, 840], "ζ = 3/8*": [29, 39, 45, 51, 64, 72, 139, 157, 174, 211, 226, 250, 323, 329, 349, 372, 399, 453, 465, 468, 772, 778, 812, 820], "ζ = 1/2": [32, 44, 49, 49, 50, 61, 143, 157, 187, 211, 230, 246, 318, 323, 348, 375, 403, 453, 466, 468, 781, 791, 798, 813]}, "(0, 0, ζ)": {"ζ = 0": [0, 0, 0, 44, 47, 47, 98, 145, 145, 235, 235, 314, 342, 347, 347, 358, 373, 453, 453, 486, 760, 760, 810, 835], "ζ = 1/4*": [9, 9, 33, 49, 50, 50, 103, 148, 148, 233, 233, 305, 340, 344, 344, 353, 383, 455, 455, 486, 761, 761, 811, 835], "ζ = 1/2*": [23, 23, 37, 56, 56, 59, 125, 154, 154, 229, 229, 285, 336, 337, 337, 344, 396, 457, 457, 485, 764, 764, 812, 835], "ζ = 3/4*": [35, 35, 37, 57, 58, 58, 152, 161, 161, 225, 225, 267, 329, 329, 331, 336, 406, 460, 460, 485, 766, 766, 812, 835], "ζ = 1": [37, 41, 41, 55, 57, 57, 164, 164, 164, 224, 224, 259, 326, 326, 330, 332, 410, 461, 461, 485, 767, 767, 812, 835]}}, "density_of_states": {"bin_width_cm-1": 50, "percent_of_modes": [11, 14, 5, 8, 8, 3, 10, 11, 1, 12, 0, 0, 0, 0, 0, 8, 8, 0]}, "mean_frequency_cm-1": 325, "mean_frequency_by_element_cm-1": {"Li": 422, "Ag": 68, "V": 392, "O": 412}, "debye_temperature_of_the_mean_frequency_K": 623, "widest_gap_cm-1": 260, "branch_groups": [{"branches": 17, "range_cm-1": [0, 410], "kinetic_energy_percent": {"O": 49, "Ag": 35, "V": 11}}, {"branches": 3, "range_cm-1": [443, 486], "kinetic_energy_percent": {"Li": 73, "O": 25}}, {"branches": 4, "range_cm-1": [746, 857], "kinetic_energy_percent": {"O": 74, "V": 25}}], "zero_point_energy_meV_per_atom": 60.4, "vibrational_free_energy_meV_per_atom": {"50 K": 59, "100 K": 55, "200 K": 39, "298 K": 15, "600 K": -96, "1000 K": -298}, "vibrational_entropy_J_per_K_mol_atoms": {"50 K": 5.1, "100 K": 10.7, "200 K": 20.0, "298 K": 27.1, "600 K": 42.3, "1000 K": 54.4}, "isochoric_heat_capacity_J_per_K_mol_atoms": {"50 K": 6.2, "100 K": 10.4, "200 K": 16.4, "298 K": 19.6, "600 K": 23.2, "1000 K": 24.2}, "isochoric_specific_heat_at_298_K_J_per_g_K": 0.463, "mean_on_site_force_constant_N_per_m": {"Li": 76, "Ag": 47, "V": 721, "O": 214}, "rms_displacement_along_one_axis_at_298_K_Å": null, "rms_displacement_along_one_axis_at_0_K_Å": null, "rms_displacement_by_axis_at_298_K_Å": null}, "ground_state": {"method": "r²SCAN", "program": "dft", "energy_above_hull_meV_per_atom": 10, "magnetic_order": "none"}, "notes_on_the_results": {"notes": ["No mode is imaginary at the wavevectors that were calculated. Between them the interpolation dips to 9i cm⁻¹ in a few modes, which is probably its own error.", "The zone's boundary is listed only where a wave doubles the cell. The softest mode there has 89% of its kinetic energy on Ag, and moves the atoms mostly along c. Ag moves furthest.", "The displacements are unsettled and may be far off, and the sums at 50 to 200 K are less sure than the rest, since they rest on the longest waves, which the interpolation makes too soft."]}, "run_times": {"this_property": ["r²SCAN single point, 15 runs (8 atoms, 256 k-points): 15 to 38 s each on 4 vCPUs (Intel Xeon), summing to 7.5 min.", "r²SCAN single point, 44 runs (16 atoms, 128 k-points): 7 to 38 s each on 16 vCPUs, summing to 12 min.", "r²SCAN DFPT permittivity and Born charges with their ground state (8 atoms, 128 k-points, further k-points of its own for the field's response): 6 s on 16 vCPUs (AMD EPYC).", "phonopy, phonon spectrum and thermal properties from given force constants (8 atoms): 4 s on 4 vCPUs (Intel Xeon).", "phonopy, phonon density of states from given force constants (8 atoms): 2 s on 4 vCPUs (Intel Xeon).", "phonopy, phonon dispersion from given force constants (8 atoms): 2 s on 4 vCPUs (Intel Xeon).", "Together these used 3.6 vCPU-hours."]}}